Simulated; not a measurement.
{"formula": "Ra6Ru3O12Cl2", "space_group": "P-3m1", "property": "electric field gradients and quadrupole couplings", "method": {"name": "r²SCAN", "program": "dft", "known_error": "In our tests on 74 crystals, none a known magnet or with a U, 83 quadrupole couplings lay typically 10% from the measured ones, but small ones can be far off, and in four salts with nearly degenerate d orbitals Fe's Mössbauer splittings were mostly 1.6 to 3 times too large."}, "notes": ["The gradients are for atoms at rest. Vzz is the tensor's principal value of largest size. A coupling is the size of eQVzz/h, for the isotope's tabulated quadrupole moment Q (Stone, IAEA, INDC(NDS)-0833, 2021). A site's number counts its element's sites in the structure's order.", "The values leave out spin–orbit coupling.", "The remaining notes are on the crystal's structure and ground state.", "Nearly all the compounds of Ra from which the hull is built are copies of like elements' compounds, so a missing competing phase is likelier than usual.", "The magnetic orders were compared without spin–orbit coupling, which is strong on Ru, and can change which is lowest.", "r²SCAN can choose the wrong magnetic order, or give one to a crystal that really has none."], "caution": "The crystal's structure or ground state is in some doubt; see the notes after the results.", "values": {"sites": {"Ra1": {"Vzz_1e21_V_per_m2": 6.32, "asymmetry": 0.04}, "Ra2": {"Vzz_1e21_V_per_m2": -31.0, "asymmetry": 0.0}, "Ra3": {"Vzz_1e21_V_per_m2": 4.69, "asymmetry": 0.04}, "Ru1": {"Vzz_1e21_V_per_m2": -14.5, "asymmetry": 0.01, "isotope": "101Ru", "quadrupole_coupling_size_MHz": 161, "highest_NQR_line_MHz": 48.2}, "Ru2": {"Vzz_1e21_V_per_m2": -5.62, "asymmetry": 0.02, "isotope": "101Ru", "quadrupole_coupling_size_MHz": 62.5, "highest_NQR_line_MHz": 18.7}, "O1": {"Vzz_1e21_V_per_m2": -4.85, "asymmetry": 0.43, "isotope": "17O", "quadrupole_coupling_size_MHz": 3.0, "highest_NQR_line_MHz": 0.871}, "O2": {"Vzz_1e21_V_per_m2": 6.81, "asymmetry": 0.3, "isotope": "17O", "quadrupole_coupling_size_MHz": 4.22, "highest_NQR_line_MHz": 1.24}, "Cl": {"Vzz_1e21_V_per_m2": -0.59, "asymmetry": 0.0, "Vzz_axis": "along c (towards a neighbouring Ra)", "isotope": "35Cl", "quadrupole_coupling_size_MHz": 1.17, "highest_NQR_line_MHz": 0.583}}}, "structure": {"cell": {"a": 5.976, "c": 15.271}, "sites": [["Ra", "2d", "1/3", "2/3", 0.0766], ["Ra", "2d", "1/3", "2/3", 0.3593], ["Ra", "2d", "1/3", "2/3", 0.7884], ["Ru", "1a", 0, 0, 0], ["Ru", "2c", 0, 0, 0.1727], ["O", "6i", 0.1515, 0.8485, 0.9199], ["O", "6i", 0.157, 0.843, 0.2347], ["Cl", "2d", "1/3", "2/3", 0.5768]], "relaxed_in": "r²SCAN", "starting_structure": "a guess, made by putting other elements into another crystal's structure, with its cell estimated from like compounds, by learned potentials and a fit to DFT's volumes"}, "ground_state": {"method": "r²SCAN", "program": "dft", "energy_above_hull_meV_per_atom": 7, "magnetic_order": "antiferromagnetic"}, "notes_on_the_results": {"notes": ["By Löwdin's projections, Cl's p orbital along the axis of Vzz holds 1.83 electrons, and the two across it 1.85 each on average. These counts move charge from anions to cations, so they compare only between sites with like neighbours, and to about 0.03 electron. In our tests an imbalance of under 0.2 electron followed the gradient poorly.", "We haven't compared a gradient at Ra1, Ra2 and Ra3 with measurement, so the known error doesn't cover it.", "The gradients are those of the magnetic state, whose order, uneven filling of the orbitals or slight distortion can give a site a gradient or an asymmetry that the structure's symmetry forbids. Where it makes a site's atoms differ, the largest is given. Vzz runs from −0.59 to −0.56 at Cl, from +3.10 to +6.32 at Ra1, from −31.0 to −28.9 at Ra2, from +4.21 to +4.69 at Ra3, from −5.62 to −2.37 at Ru2, from −4.85 to −4.56 at O1 and from +6.53 to +6.81 at O2. An NQR line leaves out the hyperfine field of that order, which would split it.", "The remaining notes are on the crystal's structure and ground state.", "In its magnetic order, a distortion shifts atoms by up to 0.03 Å, which is averaged out in the structure that is given.", "Without a U, the gap in r²SCAN of a compound with moments on an open d shell can be several times too narrow."]}, "run_times": {"this_property": ["r²SCAN single point with electric field gradients (46 atoms, 96 k-points, spin-polarised): 8.1 min on 16 vCPUs (Intel Xeon).", "r²SCAN single point (46 atoms, 96 k-points, spin-polarised): 12 min on 16 vCPUs (Intel Xeon).", "Together these used 5.3 vCPU-hours."]}}